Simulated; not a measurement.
{"formula": "ZnIn2S4", "space_group": "R3m", "property": "Raman spectrum", "method": {"name": "harmonic modes at Γ, from force constants by displacements in r²SCAN+rVV10, and Born charges and Raman tensors by perturbation theory in r²SCAN, with Placzek's formula for a powder's areas at 532 nm and 300 K, off resonance", "program": "The DFT code, with our own scripts for the modes, their symmetries and their areas", "known_error": "In our tests on 40 insulators, half of 110 measured Raman lines were met within 1.4%, and nine in ten within 7%."}, "notes": ["Strongest means of largest area. Widths aren't calculated, and a narrow line may stand taller.", "Only a few kinds of bond are examined in naming a mode's motion, so it may also stretch others.", "Polar modes are given at their transverse frequencies, with only the Raman area that is scattered within about 15 cm⁻¹ of those. Their longitudinal and oblique waves scatter at other frequencies, and are left out of the lines, the total and the shares.", "Stability away from Γ wasn't calculated.", "The remaining notes are on the crystal's structure and ground state.", "A real form can lie above another if it is made at high pressure or temperature. DFT can also misrank two forms, as r²SCAN puts rutile above anatase, and hcp Co above bcc."], "caution": "Some of these results are doubtful; see the notes after them.", "values": {"lines_allowed_by_symmetry": 26, "strongest_line_cm-1": null, "strongest_line_percent_of_area": null, "strongest_line_efficiency_1e-9_per_cm_per_sr": null, "total_efficiency_1e-9_per_cm_per_sr": null, "lines": [{"frequency_cm-1": 20, "symmetry": "E", "area_percent_of_strongest": null, "kinetic_energy_and_motion": "In 56%, S 32%"}, {"frequency_cm-1": 24, "symmetry": "E", "area_percent_of_strongest": null, "kinetic_energy_and_motion": "In 65%, S 23%"}, {"frequency_cm-1": 33, "symmetry": "E", "area_percent_of_strongest": null, "kinetic_energy_and_motion": "In 76%, S 22%"}, {"frequency_cm-1": 42, "symmetry": "A1", "area_percent_of_strongest": null, "kinetic_energy_and_motion": "In 66%, S 26%"}, {"frequency_cm-1": 44, "symmetry": "E", "area_percent_of_strongest": null, "kinetic_energy_and_motion": "Zn 52%, S 30%, In 19%"}, {"frequency_cm-1": 46, "symmetry": "E", "area_percent_of_strongest": null, "kinetic_energy_and_motion": "Zn 44%, In 29%, S 27%"}, {"frequency_cm-1": 79, "symmetry": "A1", "area_percent_of_strongest": null, "kinetic_energy_and_motion": "Zn 55%, S 30%"}, {"frequency_cm-1": 96, "symmetry": "A1", "area_percent_of_strongest": null, "kinetic_energy_and_motion": "Zn 58%, In 21%, S 21%"}, {"frequency_cm-1": 136, "symmetry": "A1", "area_percent_of_strongest": null, "kinetic_energy_and_motion": "In 77%, S 20%"}, {"frequency_cm-1": 141, "symmetry": "A1", "area_percent_of_strongest": null, "kinetic_energy_and_motion": "In 71%, S 16%"}, {"frequency_cm-1": 150, "symmetry": "E", "area_percent_of_strongest": null, "kinetic_energy_and_motion": "S 89%; stretches In–S"}, {"frequency_cm-1": 155, "symmetry": "E", "area_percent_of_strongest": null, "kinetic_energy_and_motion": "S 91%; stretches In–S"}, {"frequency_cm-1": 165, "symmetry": "A1", "area_percent_of_strongest": null, "kinetic_energy_and_motion": "S 73%, Zn 23%"}, {"frequency_cm-1": 199, "symmetry": "A1", "area_percent_of_strongest": null, "kinetic_energy_and_motion": "S 74%, Zn 23%"}, {"frequency_cm-1": 234, "symmetry": "E", "area_percent_of_strongest": null, "kinetic_energy_and_motion": "S 78%, In 21%; stretches In–S"}, {"frequency_cm-1": 238, "symmetry": "E", "area_percent_of_strongest": null, "kinetic_energy_and_motion": "S 79%, In 20%; stretches In–S"}, {"frequency_cm-1": 269, "symmetry": "A1", "area_percent_of_strongest": null, "kinetic_energy_and_motion": "S 83%, In 17%"}, {"frequency_cm-1": 269, "symmetry": "A1", "area_percent_of_strongest": null, "kinetic_energy_and_motion": "S 83%, In 17%"}, {"frequency_cm-1": 289, "symmetry": "E", "area_percent_of_strongest": null, "kinetic_energy_and_motion": "S 80%, In 20%; stretches In–S"}, {"frequency_cm-1": 290, "symmetry": "E", "area_percent_of_strongest": null, "kinetic_energy_and_motion": "S 80%, In 20%; stretches In–S"}, {"frequency_cm-1": 297, "symmetry": "A1", "area_percent_of_strongest": null, "kinetic_energy_and_motion": "S 83%, In 17%; stretches In–S and Zn–S"}, {"frequency_cm-1": 307, "symmetry": "A1", "area_percent_of_strongest": null, "kinetic_energy_and_motion": "S 84%, In 16%; stretches In–S and Zn–S"}, {"frequency_cm-1": 313, "symmetry": "E", "area_percent_of_strongest": null, "kinetic_energy_and_motion": "S 70%, Zn 30%; stretches Zn–S"}, {"frequency_cm-1": 314, "symmetry": "E", "area_percent_of_strongest": null, "kinetic_energy_and_motion": "S 69%, Zn 31%; stretches Zn–S"}, {"frequency_cm-1": 372, "symmetry": "A1", "area_percent_of_strongest": null, "kinetic_energy_and_motion": "S 89%; stretches In–S"}, {"frequency_cm-1": 384, "symmetry": "A1", "area_percent_of_strongest": null, "kinetic_energy_and_motion": "S 87%; stretches In–S"}], "optical_modes_by_where_symmetry_allows_them": {"Raman and infrared": "13A1 + 13E"}, "mean_electronic_permittivity": 6.87}, "measured": ["Measured on ZnIn2S4 (layered): electronic permittivity 6 (in the basal plane, 300 K, infrared)."], "structure": {"cell": {"a": 3.875, "c": 73.333}, "sites": [["Zn", "3a", 0, 0, 0], ["Zn", "3a", 0, 0, 0.1668], ["In", "3a", 0, 0, 0.2814], ["In", "3a", 0, 0, 0.448], ["In", "3a", 0, 0, 0.5606], ["In", "3a", 0, 0, 0.7272], ["S", "3a", 0, 0, 0.0461], ["S", "3a", 0, 0, 0.1317], ["S", "3a", 0, 0, 0.2129], ["S", "3a", 0, 0, 0.5071], ["S", "3a", 0, 0, 0.5939], ["S", "3a", 0, 0, 0.6737], ["S", "3a", 0, 0, 0.7605], ["S", "3a", 0, 0, 0.9652]], "relaxed_in": "r²SCAN+rVV10", "starting_structure": "a measured one from the Crystallography Open Database"}, "ground_state": {"method": "r²SCAN+rVV10", "program": "dft", "energy_above_hull_meV_per_atom": 78, "magnetic_order": "none"}, "notes_on_the_results": {"notes": ["In r²SCAN+rVV10 the least direct gap is only 0.55 eV, under our limit of 0.7 eV, below which a response of third order depends strongly on the gap, and may not be converged. So the lines' areas are unsettled, and nothing that rests on them counts as a value.", "Its lines under 50 cm⁻¹ aren't counted among the strongest, in the shares or in the efficiencies. They lie close to the laser's own line, and their areas go nearly as the inverse square of an unsure frequency. As calculated, and in percent of the strongest line above 50 cm⁻¹, those areas are 16 at 20, under 1 at 24, 72 at 33, under 1 at 42, 2 at 44 and 11 at 46 cm⁻¹.", "By the unsettled areas, the line of largest area above 50 cm⁻¹, at 297 cm⁻¹ and of symmetry A1, has an efficiency of 6086 × 10⁻⁹ per cm and steradian, and 25% of the area of all the transverse lines above 50 cm⁻¹. Together, they have 24178 × 10⁻⁹ per cm and steradian.", "The line at 269 cm⁻¹ is 66% as strong as the strongest, so the calculation's error could make them change places.", "In the vibration at 297 cm⁻¹, with the largest move of an atom taken as 0.1 Å, the first-order changes of length include +0.01 to +0.10 Å for Zn–S (2.29 to 2.57 Å long, and changing most at 2.57) and −0.06 to +0.03 Å for In–S (2.44 to 2.71 Å long, and changing most at 2.56).", "For the three strongest lines above 50 cm⁻¹ by the unsettled areas, the sites with at least 15% of the kinetic energy are: S2 (39%) and S8 (35%) in the A1 line at 297 cm⁻¹; S1 (70%) in the A1 line at 269 cm⁻¹; In2 (29%), In1 (21%) and In4 (15%) in the A1 line at 136 cm⁻¹. An element's sites are numbered in the structure's order.", "With a least direct gap of only 0.55 eV in r²SCAN+rVV10, the Raman strengths are rough, and in our test a gap of 1.2 eV gave ZnO the wrong strongest line. They grow fast as a gap narrows, so any error in the gap shows in them, and a laser of 2.33 eV that is near the real gap, or above it, gives other strengths, by resonance.", "The remaining notes are on the crystal's structure and ground state.", "The crystal's relaxation moved far from the starting structure.", "The crystal lies 78 meV per atom above another structure of this formula, one from the Materials Project in space group Fd-3m.", "At its size, the gap in r²SCAN+rVV10 is typically 20 to 40% too narrow, by our tests, and can be under half the real one."]}, "run_times": {"this_property": ["r²SCAN+rVV10 finite-difference Γ-point phonons with their ground state (14 atoms, 169 k-points): 5.3 min on 16 vCPUs (Intel Xeon).", "r²SCAN DFPT permittivity and Born charges with their ground state (14 atoms, 169 k-points, further k-points of its own for the field's response): 4.9 min on 4 vCPUs (Intel Xeon 6975P-C).", "r²SCAN DFPT Raman tensors and χ⁽²⁾ with their ground state (14 atoms, 49 k-points, 392-point k-mesh for the density and further k-points of its own for the field's response): 31 min on 16 vCPUs (Intel Xeon).", "Together these used 9.9 vCPU-hours."]}}